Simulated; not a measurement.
{"formula": "YbPO4", "space_group": "I4_1/amd", "property": "a calculation that gave no result", "of": "the optical frequencies, with the atoms that move in each", "method": {"name": "lattice dynamics at Γ, starting from the crystal as relaxed in r²SCAN0", "program": "Our DFT code and perhaps", "in_general": "The harmonic frequencies at the zone centre of the primitive cell are calculated in the ground state's own method and magnetic order, for a metal or an insulator. They leave out the longitudinal shift, anharmonicity and the rest of the zone, so they can't show that a crystal is stable. Against 15 or more crystals' measurements, r²SCAN's and HSE06's highest frequency was typically 2 or 3% off, more if soft. Our DFT code gives the force constants, or VASP the forces on displaced atoms, from which our own scripts take them. The scripts impose the crystal's symmetry and the acoustic sum rule, and find the modes."}, "notes": ["Its times may leave out other runs that it had begun."], "structure": {"origin_choice": 2, "cell": {"a": 6.801, "c": 5.945}, "sites": [["Yb", "4a", 0, 0.75, 0.125], ["P", "4b", 0, 0.25, 0.375], ["O", "16h", 0, 0.0745, 0.2141]], "relaxed_in": "r²SCAN0", "starting_structure": "a measured one from the Crystallography Open Database"}, "notes_on_the_results": {"notes": ["It was stopped before it finished."]}, "run_times": {"this_calculation": ["Our DFT code, r²SCAN0 finite-difference Γ-point phonons with their ground state, with its SCF unconverged (24 atoms, 16 k-points, spin-polarised): 2.6 h on 32 vCPUs (AMD EPYC).", "Our DFT code, r²SCAN0 finite-difference Γ-point phonons with their ground state, unfinished (24 atoms, 16 k-points, spin-polarised): 10 h on 32 vCPUs (Intel Xeon).", "Together these used 404 vCPU-hours."]}}